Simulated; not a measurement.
{"formula": "Mg6In2Sn", "space_group": "P4_2/mnm", "property": "relaxed structure and formation energy", "method": {"name": "r²SCAN", "program": "dft", "known_error": "On alloys and other crystals with few anions or none in our tests, it missed measured formation enthalpies by 0.05 eV per atom and volumes by 1.5% on average. Its competing phases and elements may have used any of our builds. Put on one zero, their energies agreed within 0.13 meV per atom in nine of ten, but about one magnetic run in fifty ended in another state."}, "notes": ["A learned potential took the relaxation's first steps, and DFT finished it. No distortion of lower symmetry was looked for, except any that an order of spins or orbitals brings, so the crystal may be unstable against one.", "The values with spin–orbit coupling rest on a further run, with no atom moved. All the others leave it out.", "The hull is built from a list of measured and predicted phases of these elements, in the same method. Most of those were relaxed by a learned potential and then loosely by DFT, which in a few left the potential's cell as it was.", "The states at the Fermi level are averaged over about 0.1 eV.", "A label such as Mg1 counts that element's sites, in the structure's order.", "The formation energy is relative to hcp Mg, tetragonal In and grey Sn.", "Our list of phases has no other structure of this formula, so none was compared.", "r²SCAN puts grey tin, the reference for Sn, about 0.1 eV per atom too far below white tin, the metal (against the real difference in Mehl et al., arXiv:2010.07168). So a metal's formation energy can be about 0.1 eV too high for each Sn atom, as our fit to measured intermetallics also finds, with a wide scatter. That changes its energy above the hull only where elemental Sn is a competing phase."], "structure": {"cell": {"a": 9.515, "c": 4.534}, "sites": [["Mg", "4f", 0.347, 0.347, 0], ["Mg", "8i", 0.0104, 0.3326, 0], ["In", "4g", 0.3146, 0.6854, 0], ["Sn", "2a", 0, 0, 0]], "relaxed_in": "r²SCAN", "before_relaxation": {"source": "a calculated one from the Alexandria database", "space_group": "P4_2/mnm", "cell": {"a": 9.66, "c": 4.501}, "sites": [["Mg", "4f", 0.3421, 0.3421, 0], ["Mg", "8i", 0.0065, 0.3336, 0], ["In", "4g", 0.3207, 0.6793, 0], ["Sn", "2a", 0, 0, 0]]}}, "values": {"formation_energy_eV_per_atom": -0.093, "energy_above_hull_meV_per_atom": 80, "cohesive_energy_eV_per_atom": 2.13, "band_gap_eV": 0.0, "states_at_fermi_level_per_eV_per_atom": 0.43, "unenhanced_sommerfeld_coefficient_mJ_per_K2_per_mol_of_atoms": 1.02, "density_g_per_cm3": 4.0, "volume_Å3_per_atom": 22.81, "magnetic_order": "none", "formation_energy_with_spin_orbit_eV_per_atom": -0.094, "band_gap_with_spin_orbit_eV": 0.0, "states_at_fermi_level_with_spin_orbit_per_eV_per_atom": 0.43, "dimensions_of_bonding": 3, "is_polar": false, "nearest_neighbours_Å": {"Mg–Sn": 3.06, "Mg–In": 3.1}, "neighbours": {"Mg1": "2 Sn at 3.06 Å, 4 In (2 at 3.14 and 2 at 3.23 Å) and 6 Mg (2 at 3.21 and 4 at 3.24 Å)", "Mg2": "3 In (1 at 3.10 and 2 at 3.14 Å), 1 Sn at 3.17 Å and 8 Mg at 3.19 to 3.24 Å [cuboctahedron]", "In": "10 Mg (2 at 3.10, 6 at 3.14 and 2 at 3.23 Å) and 2 Sn at 3.37 Å [cuboctahedron]", "Sn": "8 Mg (4 at 3.06 and 4 at 3.17 Å) and 4 In at 3.37 Å [cuboctahedron]"}, "lowest_mixture_of_other_formulas": [{"formula": "Mg2In", "space_group": "P-62m", "share_of_atoms": 0.667, "formation_energy_eV_per_atom": -0.13, "structure_is_from": "the Materials Project"}, {"formula": "Mg2Sn", "space_group": "Fm-3m", "share_of_atoms": 0.333, "formation_energy_eV_per_atom": -0.26, "structure_is_from": "the Materials Project"}], "energy_above_that_mixture_meV_per_atom": 80}, "notes_on_the_results": {"notes": ["The relaxed crystal is itself among the listed phases, one from Alexandria.", "No moments survive from a start with parallel spins."]}, "run_times": {"relaxation_and_ground_state": ["The learned potential PET-MAD, first guess at the structure, which DFT may not use (18 atoms): 14 s on 4 vCPUs (Intel Xeon).", "r²SCAN single point, 3 runs (18 atoms): from 27 s (80 k-points, light settings) to 38 s (80 k-points, spin-polarised, light settings) on 4 vCPUs (Intel Xeon), summing to 1.7 min.", "r²SCAN single point (18 atoms, 216 k-points): 5 s on 16 vCPUs (AMD EPYC).", "r²SCAN relaxation (18 atoms, 90 k-points, 4 steps): 7 s on 16 vCPUs (AMD EPYC).", "r²SCAN single point with band energies (18 atoms, 108 k-points, bands at 84 k-points): 20 s on 16 vCPUs (Intel Xeon).", "r²SCAN single point with density of states (18 atoms, 63 k-points, 504-point k-mesh for the density of states): 15 s on 16 vCPUs (AMD EPYC).", "r²SCAN+SOC single point with density of states (18 atoms, 63 k-points, 504-point k-mesh for the density of states): 24 s on 16 vCPUs (AMD EPYC).", "Together these used 27 vCPU-minutes."]}}